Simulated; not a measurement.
{"material": "amorphous Zr₁O₁.₇₁N₀.₁₉ on SiGe₃", "family": "amorphous insulators on silicon, germanium and other cubic channels", "design": {"channel": "SiGe3", "host": "Zr", "guest": null, "share": 0.1, "nitrogen": 0.1}, "what": "one periodic stack of amorphous Zr₁O₁.₇₁N₀.₁₉ and SiGe₃(001), with two interfaces", "formula": "Zr42Ge64N10O85Si24", "method": "A stack is periodic, with two abrupt interfaces on SiGe₃(001), and has no native oxide, interlayer, hydrogen or fixed charge. The insulator has just enough extra anions to take the electrons of the faces' cut bonds. The channel is an unstrained, ordered cell of eight atoms, and not a random alloy. The insulator was melted and quenched between the faces by the learned potential PET-MAD, with every mass set to 25 u, under restraints that keep the channel whole, its back bonds free of anions, the anions apart and the film unpolarised. Then r²SCAN relaxed it for up to about eight steps at one k-point, with the channel's inner planes held, and lined up the two sides by the potentials at their atoms. The insulator's edges are medians over 6 cells of the glass alone, which PET-MAD quenched and r²SCAN relaxed. They are from PBE0 with 1/ε∞ of exact exchange, in one snapshot of PET-MAD's zero-point and 300 K vibrations. The channel's edges are HSE06's at r²SCAN's lattice, with the valence edge raised as spin–orbit coupling raises r²SCAN's. The code is our DFT code, but for the channel's lattice and spin–orbit shift and the glass's ε∞, which are VASP's.", "check_against_measurements": {"summary": "This method failed its check, against internal photoemission from one group on 12 channels and photoemission from seven groups on silicon. Between channels, a change in the insulator's conduction edge over the channel's valence edge was 0.68 eV off (root mean square), where 0.5 was allowed and predicting no change gives 0.70. A change of insulator was 0.69 eV off for electrons, against 0.64, and 0.87 for holes, against 0.92. Without silica, both were about twice as far off as predicting no change. Against internal photoemission, the conduction edges of insulators other than silica lay 0.5 eV too low on silicon, on average, and 0.5 eV too high on germanium. Barriers for holes were 0.7 eV too high on average, and Al₂O₃'s and HfO₂'s on silicon 0.9 to 2.3 eV too high. Nine of the alloy channels weren't compared, SiGe among them. The channel's gap, which the barrier for electrons subtracts, is unchecked, as are the density, the permittivity and the bonds.", "properties": {}}, "caveats": ["The potential feels no long-range field, and it sets where the ions near the interface end up, and so the interface's dipole. Melting eight pairs again in r²SCAN moved their mean barriers by up to 0.7 eV, and the standard errors leave that out.", "A stack has a gap if r²SCAN gives it over 0.3 eV at its one k-point. The others are averaged in, and the mean is unsound if they are the majority.", "By our own rule, a cell is partly crystallised if its cations' strongest Bragg peak is over half a perfect crystal's. Glassy ones have 0.15 to 0.4 of it, and some lie between.", "The hybrid's gaps of these glasses can miss those of real films by about 2 eV either way. Silica's is 9.9 eV against a measured 8.9 (Afanas'ev and Stesmans, 2000)."], "this_stack": {"electron_barrier_ev": 0.99, "hole_barrier_ev": 2.93, "r2scan_gap_at_one_k_point_ev": 1.192}, "mean_of_all_stacks": {"electron_barrier_ev": 1.486, "hole_barrier_ev": 2.434, "percent_with_a_gap": 100.0}, "partly_crystallised": false, "strongest_bragg_peak_of_the_cations": 0.263, "mean_atom_of_the_channel_faces": {"bonds_to_insulator_anions": 2.125, "bonds_to_insulator_cations": 0.0, "bonds_along_the_face": 0.0, "share_with_under_four_bonds": 0.0}, "largest_force_left_ev_angstrom": 0.053, "quench_ps": 13.8, "structure_from_learned_potential": {"lattice_angstrom": [[11.229, 0.0, 0.0], [0.0, 11.229, 0.0], [0.0, 0.0, 29.989]], "sites_fractional": [["Ge", 0.032, 0.9904, 0.4698], ["Ge", 0.28, 0.2876, 0.4647], ["Ge", 0.0277, 0.5166, 0.4602], ["Ge", 0.2165, 0.729, 0.459], ["Ge", 0.5339, 0.0145, 0.4675], ["Ge", 0.7422, 0.2368, 0.471], ["Ge", 0.5235, 0.513, 0.4761], ["Ge", 0.7216, 0.7414, 0.4599], ["Ge", 0.3784, 0.1237, 0.4247], ["Ge", 0.3772, 0.6151, 0.4231], ["Ge", 0.8796, 0.1122, 0.4265], ["Ge", 0.8642, 0.6132, 0.4188], ["Si", 0.1388, 0.3828, 0.4154], ["Si", 0.1293, 0.8761, 0.4129], ["Si", 0.6317, 0.3794, 0.4239], ["Si", 0.6255, 0.8827, 0.414], ["Si", 0.2551, 0.0041, 0.3742], ["Si", 0.2573, 0.5031, 0.3719], ["Si", 0.755, 0.0031, 0.3739], ["Si", 0.7454, 0.493, 0.3732], ["Ge", 0.0014, 0.2484, 0.3777], ["Ge", 0.9932, 0.7476, 0.3741], ["Ge", 0.5026, 0.2533, 0.3773], ["Ge", 0.4951, 0.7502, 0.3751], ["Ge", 0.1264, 0.1236, 0.3276], ["Ge", 0.3736, 0.3764, 0.3276], ["Ge", 0.1264, 0.6236, 0.3276], ["Ge", 0.3736, 0.8764, 0.3276], ["Ge", 0.6264, 0.1236, 0.3276], ["Ge", 0.8736, 0.3764, 0.3276], ["Ge", 0.6264, 0.6236, 0.3276], ["Ge", 0.8736, 0.8764, 0.3276], ["Ge", 0.0014, 0.9986, 0.2798], ["Ge", 0.2486, 0.2514, 0.2798], ["Ge", 0.0014, 0.4986, 0.2798], ["Ge", 0.2486, 0.7514, 0.2798], ["Ge", 0.5014, 0.9986, 0.2798], ["Ge", 0.7486, 0.2514, 0.2798], ["Ge", 0.5014, 0.4986, 0.2798], ["Ge", 0.7486, 0.7514, 0.2798], ["Ge", 0.3736, 0.1236, 0.233], ["Ge", 0.3736, 0.6236, 0.233], ["Ge", 0.8736, 0.1236, 0.233], ["Ge", 0.8736, 0.6236, 0.233], ["Si", 0.1264, 0.3764, 0.233], ["Si", 0.1264, 0.8764, 0.233], ["Si", 0.6264, 0.3764, 0.233], ["Si", 0.6264, 0.8764, 0.233], ["Si", 0.2486, 0.9986, 0.1872], ["Si", 0.2486, 0.4986, 0.1872], ["Si", 0.7486, 0.9986, 0.1872], ["Si", 0.7486, 0.4986, 0.1872], ["Ge", 0.0014, 0.2514, 0.1872], ["Ge", 0.0014, 0.7514, 0.1872], ["Ge", 0.5014, 0.2514, 0.1872], ["Ge", 0.5014, 0.7514, 0.1872], ["Ge", 0.1264, 0.1236, 0.1404], ["Ge", 0.3736, 0.3764, 0.1404], ["Ge", 0.1264, 0.6236, 0.1404], ["Ge", 0.3736, 0.8764, 0.1404], ["Ge", 0.6264, 0.1236, 0.1404], ["Ge", 0.8736, 0.3764, 0.1404], ["Ge", 0.6264, 0.6236, 0.1404], ["Ge", 0.8736, 0.8764, 0.1404], ["Ge", 0.0066, 0.9999, 0.0901], ["Ge", 0.2429, 0.2516, 0.0912], ["Ge", 0.0072, 0.4977, 0.0911], ["Ge", 0.2574, 0.7473, 0.0918], ["Ge", 0.5067, 0.9963, 0.0903], ["Ge", 0.7478, 0.2475, 0.0937], ["Ge", 0.4968, 0.5069, 0.0911], ["Ge", 0.7451, 0.7518, 0.092], ["Ge", 0.3704, 0.1208, 0.0471], ["Ge", 0.3544, 0.6078, 0.0389], ["Ge", 0.8646, 0.1189, 0.0453], ["Ge", 0.8629, 0.6124, 0.0488], ["Si", 0.1314, 0.3795, 0.0398], ["Si", 0.1433, 0.8764, 0.0447], ["Si", 0.6275, 0.3773, 0.0501], ["Si", 0.6345, 0.8751, 0.0397], ["Si", 0.2933, 0.9753, 0.9963], ["Si", 0.2567, 0.4096, 0.9742], ["Si", 0.7848, 0.9724, 0.9937], ["Si", 0.7565, 0.476, 0.0009], ["Ge", 0.9638, 0.2764, 0.0044], ["Ge", 0.9851, 0.7576, 0.0118], ["Ge", 0.4816, 0.2724, 0.0069], ["Ge", 0.4898, 0.7555, 0.9955], ["Zr", 0.6025, 0.0663, 0.5675], ["O", 0.5134, 0.7288, 0.9329], ["Zr", 0.5537, 0.2799, 0.7563], ["O", 0.1819, 0.099, 0.7706], ["Zr", 0.0757, 0.8228, 0.9148], ["O", 0.5427, 0.1674, 0.6925], ["O", 0.1025, 0.2617, 0.6776], ["O", 0.227, 0.8354, 0.6483], ["O", 0.7481, 0.9839, 0.596], ["Zr", 0.1199, 0.9211, 0.7734], ["N", 0.5716, 0.8308, 0.6816], ["O", 0.9301, 0.6053, 0.8095], ["O", 0.0028, 0.2076, 0.9537], ["O", 0.2045, 0.9995, 0.5841], ["O", 0.4024, 0.3835, 0.4849], ["O", 0.027, 0.2746, 0.5809], ["O", 0.9087, 0.1627, 0.7571], ["N", 0.087, 0.6549, 0.4845], ["O", 0.9236, 0.1821, 0.8647], ["N", 0.77, 0.9947, 0.6904], ["O", 0.0087, 0.4147, 0.504], ["Zr", 0.4123, 0.4473, 0.8243], ["Zr", 0.7178, 0.8342, 0.6351], ["Zr", 0.3969, 0.4835, 0.6576], ["O", 0.7358, 0.6361, 0.7596], ["Zr", 0.9271, 0.6341, 0.6268], ["O", 0.2111, 0.5116, 0.6757], ["Zr", 0.1415, 0.156, 0.5575], ["O", 0.1452, 0.3286, 0.7716], ["O", 0.3973, 0.4015, 0.9882], ["O", 0.7151, 0.3312, 0.7964], ["O", 0.7631, 0.0126, 0.9422], ["O", 0.5003, 0.3499, 0.6219], ["N", 0.4436, 0.2703, 0.8357], ["O", 0.2573, 0.8093, 0.7445], ["O", 0.8746, 0.463, 0.8858], ["O", 0.4602, 0.9802, 0.7782], ["O", 0.0254, 0.6945, 0.6789], ["O", 0.5748, 0.5282, 0.6659], ["O", 0.0662, 0.9709, 0.7127], ["O", 0.3856, 0.1941, 0.7585], ["O", 0.8156, 0.8262, 0.4951], ["O", 0.1862, 0.1766, 0.8536], ["O", 0.4685, 0.1873, 0.5675], ["O", 0.0224, 0.7024, 0.9579], ["Zr", 0.3865, 0.8175, 0.7912], ["Zr", 0.4201, 0.176, 0.6397], ["N", 0.6057, 0.6645, 0.4951], ["O", 0.5195, 0.2029, 0.9561], ["Zr", 0.2567, 0.6097, 0.8897], ["N", 0.7896, 0.6971, 0.6768], ["O", 0.7901, 0.2947, 0.5219], ["Zr", 0.0391, 0.1904, 0.8087], ["O", 0.7848, 0.9625, 0.8301], ["O", 0.2877, 0.0889, 0.6774], ["Zr", 0.1442, 0.9987, 0.6552], ["Zr", 0.6169, 0.6622, 0.7071], ["O", 0.9391, 0.4775, 0.7327], ["Zr", 0.335, 0.1122, 0.8162], ["O", 0.6797, 0.8876, 0.767], ["O", 0.2613, 0.2387, 0.6036], ["Zr", 0.598, 0.9975, 0.7149], ["O", 0.1121, 0.6292, 0.7533], ["Zr", 0.4016, 0.3545, 0.5571], ["O", 0.6861, 0.1456, 0.8663], ["O", 0.4181, 0.5081, 0.8927], ["O", 0.6948, 0.2021, 0.6083], ["O", 0.4903, 0.0046, 0.6222], ["Zr", 0.9045, 0.6323, 0.8733], ["Zr", 0.1854, 0.8261, 0.5651], ["O", 0.9117, 0.8232, 0.8856], ["Zr", 0.8009, 0.3211, 0.8563], ["O", 0.5088, 0.705, 0.7647], ["O", 0.7223, 0.6654, 0.8738], ["Zr", 0.5401, 0.2202, 0.8921], ["O", 0.4569, 0.0394, 0.8707], ["O", 0.5499, 0.8408, 0.8444], ["Zr", 0.9103, 0.6637, 0.7352], ["Zr", 0.8338, 0.1087, 0.6418], ["O", 0.6369, 0.1263, 0.4941], ["Zr", 0.4307, 0.8174, 0.6361], ["O", 0.8431, 0.5716, 0.5273], ["O", 0.2511, 0.2736, 0.5231], ["O", 0.8113, 0.7325, 0.5861], ["O", 0.3846, 0.6674, 0.6745], ["N", 0.5746, 0.7535, 0.5924], ["O", 0.3453, 0.3217, 0.6818], ["Zr", 0.6859, 0.6016, 0.5639], ["Zr", 0.903, 0.4, 0.5563], ["O", 0.6809, 0.542, 0.9623], ["Zr", 0.8397, 0.3298, 0.7423], ["O", 0.0892, 0.6712, 0.8732], ["O", 0.9988, 0.0596, 0.6228], ["Zr", 0.1425, 0.1564, 0.9203], ["O", 0.534, 0.4846, 0.5388], ["O", 0.4038, 0.8916, 0.975], ["N", 0.0468, 0.7279, 0.5844], ["O", 0.9456, 0.8288, 0.7615], ["O", 0.3652, 0.7233, 0.8495], ["O", 0.8539, 0.3803, 0.9826], ["Zr", 0.6466, 0.7021, 0.8123], ["Zr", 0.6117, 0.0083, 0.8229], ["Zr", 0.5936, 0.552, 0.9034], ["O", 0.9441, 0.3536, 0.8081], ["O", 0.566, 0.5523, 0.8317], ["O", 0.642, 0.3739, 0.8914], ["O", 0.2354, 0.2947, 0.9424], ["N", 0.5165, 0.9447, 0.5219], ["O", 0.0422, 0.9994, 0.9068], ["Zr", 0.1998, 0.6841, 0.6952], ["O", 0.6729, 0.3676, 0.7154], ["Zr", 0.1466, 0.3748, 0.6306], ["O", 0.4565, 0.4321, 0.7601], ["Zr", 0.4171, 0.8541, 0.8977], ["O", 0.8942, 0.8777, 0.9897], ["Zr", 0.6818, 0.3613, 0.6454], ["Zr", 0.474, 0.7748, 0.5318], ["Zr", 0.9445, 0.7321, 0.5273], ["O", 0.8358, 0.2709, 0.6733], ["O", 0.3457, 0.7496, 0.5808], ["O", 0.2207, 0.5271, 0.9466], ["O", 0.1112, 0.1119, 0.4929], ["Zr", 0.8462, 0.9815, 0.7623], ["O", 0.9986, 0.0079, 0.8108], ["O", 0.2336, 0.5038, 0.8306], ["O", 0.3083, 0.4664, 0.5983], ["Zr", 0.0739, 0.4905, 0.7911], ["O", 0.2441, 0.0315, 0.9502], ["O", 0.0147, 0.4839, 0.6093], ["O", 0.2565, 0.7874, 0.9168], ["Zr", 0.8684, 0.0106, 0.8868], ["O", 0.6539, 0.1138, 0.7687], ["O", 0.26, 0.9312, 0.8232], ["N", 0.7697, 0.4774, 0.6043], ["O", 0.0451, 0.8922, 0.5174], ["Zr", 0.2309, 0.2327, 0.723], ["O", 0.292, 0.8023, 0.5044]]}, "structure_after_r2scan": {"lattice_angstrom": [[11.229, 0.0, 0.0], [0.0, 11.229, 0.0], [0.0, 0.0, 29.989]], "sites_fractional": [["Ge", 0.0264, 0.9907, 0.4684], ["Ge", 0.2722, 0.2831, 0.4646], ["Ge", 0.0255, 0.5201, 0.4627], ["Ge", 0.212, 0.7283, 0.4587], ["Ge", 0.5273, 0.0126, 0.4678], ["Ge", 0.7348, 0.2333, 0.4712], ["Ge", 0.5172, 0.5105, 0.4761], ["Ge", 0.7149, 0.7413, 0.461], ["Ge", 0.3739, 0.1229, 0.4249], ["Ge", 0.3716, 0.6126, 0.4239], ["Ge", 0.8735, 0.1114, 0.4268], ["Ge", 0.8622, 0.6148, 0.421], ["Si", 0.133, 0.3844, 0.4169], ["Si", 0.1277, 0.8765, 0.4131], ["Si", 0.6286, 0.3792, 0.4248], ["Si", 0.6226, 0.8822, 0.4146], ["Si", 0.254, 0.0028, 0.3735], ["Si", 0.2544, 0.5001, 0.3719], ["Si", 0.753, 0.0013, 0.3734], ["Si", 0.7455, 0.4934, 0.3739], ["Ge", 0.9993, 0.2473, 0.3777], ["Ge", 0.992, 0.747, 0.3743], ["Ge", 0.5014, 0.2529, 0.3773], ["Ge", 0.4927, 0.7481, 0.3752], ["Ge", 0.1264, 0.1236, 0.3276], ["Ge", 0.3736, 0.3764, 0.3276], ["Ge", 0.1264, 0.6236, 0.3276], ["Ge", 0.3736, 0.8764, 0.3276], ["Ge", 0.6264, 0.1236, 0.3276], ["Ge", 0.8736, 0.3764, 0.3276], ["Ge", 0.6264, 0.6236, 0.3276], ["Ge", 0.8736, 0.8764, 0.3276], ["Ge", 0.0014, 0.9986, 0.2798], ["Ge", 0.2486, 0.2514, 0.2798], ["Ge", 0.0014, 0.4986, 0.2798], ["Ge", 0.2486, 0.7514, 0.2798], ["Ge", 0.5014, 0.9986, 0.2798], ["Ge", 0.7486, 0.2514, 0.2798], ["Ge", 0.5014, 0.4986, 0.2798], ["Ge", 0.7486, 0.7514, 0.2798], ["Ge", 0.3736, 0.1236, 0.233], ["Ge", 0.3736, 0.6236, 0.233], ["Ge", 0.8736, 0.1236, 0.233], ["Ge", 0.8736, 0.6236, 0.233], ["Si", 0.1264, 0.3764, 0.233], ["Si", 0.1264, 0.8764, 0.233], ["Si", 0.6264, 0.3764, 0.233], ["Si", 0.6264, 0.8764, 0.233], ["Si", 0.2486, 0.9986, 0.1872], ["Si", 0.2486, 0.4986, 0.1872], ["Si", 0.7486, 0.9986, 0.1872], ["Si", 0.7486, 0.4986, 0.1872], ["Ge", 0.0014, 0.2514, 0.1872], ["Ge", 0.0014, 0.7514, 0.1872], ["Ge", 0.5014, 0.2514, 0.1872], ["Ge", 0.5014, 0.7514, 0.1872], ["Ge", 0.1264, 0.1236, 0.1404], ["Ge", 0.3736, 0.3764, 0.1404], ["Ge", 0.1264, 0.6236, 0.1404], ["Ge", 0.3736, 0.8764, 0.1404], ["Ge", 0.6264, 0.1236, 0.1404], ["Ge", 0.8736, 0.3764, 0.1404], ["Ge", 0.6264, 0.6236, 0.1404], ["Ge", 0.8736, 0.8764, 0.1404], ["Ge", 0.0032, 0.003, 0.0914], ["Ge", 0.243, 0.2503, 0.0924], ["Ge", 0.0055, 0.4986, 0.0919], ["Ge", 0.2576, 0.7478, 0.0928], ["Ge", 0.505, 0.9962, 0.0908], ["Ge", 0.747, 0.2487, 0.0944], ["Ge", 0.4932, 0.5094, 0.0917], ["Ge", 0.7445, 0.7532, 0.0927], ["Ge", 0.3687, 0.1205, 0.047], ["Ge", 0.3469, 0.6051, 0.0385], ["Ge", 0.862, 0.1202, 0.0452], ["Ge", 0.8636, 0.6163, 0.0491], ["Si", 0.1297, 0.3771, 0.0421], ["Si", 0.141, 0.879, 0.0481], ["Si", 0.6255, 0.3799, 0.052], ["Si", 0.6316, 0.8752, 0.0401], ["Si", 0.2843, 0.9737, 0.9982], ["Si", 0.2546, 0.3971, 0.9776], ["Si", 0.7816, 0.9716, 0.9954], ["Si", 0.755, 0.4782, 0.0034], ["Ge", 0.9635, 0.2773, 0.0058], ["Ge", 0.9873, 0.7627, 0.0143], ["Ge", 0.4843, 0.2708, 0.0091], ["Ge", 0.4825, 0.7562, 0.9992], ["Zr", 0.5942, 0.0627, 0.567], ["O", 0.5111, 0.7283, 0.9366], ["Zr", 0.5425, 0.2764, 0.7558], ["O", 0.1717, 0.0944, 0.7715], ["Zr", 0.0756, 0.8249, 0.9148], ["O", 0.5281, 0.1637, 0.6929], ["O", 0.0926, 0.2732, 0.6795], ["O", 0.2241, 0.8305, 0.6527], ["O", 0.7381, 0.9785, 0.597], ["Zr", 0.11, 0.918, 0.7745], ["N", 0.5616, 0.8269, 0.6822], ["O", 0.925, 0.6021, 0.8097], ["O", 0.9964, 0.2175, 0.9527], ["O", 0.1953, 0.9912, 0.5848], ["O", 0.3967, 0.3755, 0.485], ["O", 0.0187, 0.2733, 0.5818], ["O", 0.896, 0.1555, 0.7586], ["N", 0.0851, 0.6581, 0.4882], ["O", 0.9125, 0.1781, 0.8652], ["N", 0.7604, 0.993, 0.6906], ["O", 0.0079, 0.4171, 0.5063], ["Zr", 0.4039, 0.4397, 0.8283], ["Zr", 0.7065, 0.8279, 0.6352], ["Zr", 0.3867, 0.4799, 0.6555], ["O", 0.7243, 0.6341, 0.7603], ["Zr", 0.9211, 0.6356, 0.6273], ["O", 0.2034, 0.5112, 0.6723], ["Zr", 0.1313, 0.1503, 0.559], ["O", 0.136, 0.3225, 0.7728], ["O", 0.3968, 0.397, 0.9898], ["O", 0.7056, 0.3254, 0.7965], ["O", 0.7595, 0.009, 0.9435], ["O", 0.4887, 0.3443, 0.6213], ["N", 0.4302, 0.2623, 0.8402], ["O", 0.2431, 0.802, 0.748], ["O", 0.8632, 0.4625, 0.8854], ["O", 0.4445, 0.9764, 0.7816], ["O", 0.0164, 0.6912, 0.6808], ["O", 0.5646, 0.5209, 0.6669], ["O", 0.0506, 0.9713, 0.7136], ["O", 0.3733, 0.1931, 0.7606], ["O", 0.7989, 0.8278, 0.4995], ["O", 0.1739, 0.1732, 0.855], ["O", 0.4578, 0.1792, 0.5684], ["O", 0.0299, 0.7114, 0.9606], ["Zr", 0.3737, 0.8125, 0.7943], ["Zr", 0.4072, 0.1708, 0.6395], ["N", 0.5983, 0.6617, 0.4959], ["O", 0.5278, 0.1993, 0.9593], ["Zr", 0.2487, 0.602, 0.8935], ["N", 0.7787, 0.692, 0.6774], ["O", 0.7868, 0.2885, 0.522], ["Zr", 0.028, 0.1847, 0.8092], ["O", 0.7742, 0.9523, 0.8298], ["O", 0.2701, 0.0871, 0.6776], ["Zr", 0.1319, 0.988, 0.6559], ["Zr", 0.6028, 0.6572, 0.7081], ["O", 0.9241, 0.4726, 0.7335], ["Zr", 0.3246, 0.1084, 0.8177], ["O", 0.6676, 0.8887, 0.7661], ["O", 0.2503, 0.2335, 0.6045], ["Zr", 0.5888, 0.995, 0.7142], ["O", 0.1101, 0.6123, 0.7531], ["Zr", 0.3933, 0.3473, 0.5558], ["O", 0.6781, 0.1375, 0.8667], ["O", 0.4136, 0.508, 0.896], ["O", 0.6844, 0.1965, 0.6083], ["O", 0.4783, 0.9997, 0.6238], ["Zr", 0.8985, 0.6319, 0.8731], ["Zr", 0.1764, 0.8232, 0.5617], ["O", 0.9075, 0.8197, 0.8869], ["Zr", 0.7918, 0.318, 0.8562], ["O", 0.4972, 0.7024, 0.7661], ["O", 0.7155, 0.6646, 0.8743], ["Zr", 0.5333, 0.2095, 0.8947], ["O", 0.4495, 0.0337, 0.8739], ["O", 0.5401, 0.8358, 0.8452], ["Zr", 0.8994, 0.6552, 0.736], ["Zr", 0.8249, 0.1055, 0.641], ["O", 0.6289, 0.1242, 0.4953], ["Zr", 0.42, 0.813, 0.6365], ["O", 0.8374, 0.5694, 0.5286], ["O", 0.2441, 0.265, 0.5234], ["O", 0.8014, 0.7285, 0.5868], ["O", 0.3796, 0.6622, 0.6765], ["N", 0.5639, 0.7459, 0.5932], ["O", 0.3386, 0.3205, 0.6835], ["Zr", 0.6773, 0.5971, 0.5636], ["Zr", 0.8954, 0.3978, 0.556], ["O", 0.6791, 0.5393, 0.9637], ["Zr", 0.8288, 0.323, 0.742], ["O", 0.0831, 0.6669, 0.8757], ["O", 0.9927, 0.0597, 0.6223], ["Zr", 0.1329, 0.1529, 0.9215], ["O", 0.5249, 0.4799, 0.5385], ["O", 0.3969, 0.8918, 0.9782], ["N", 0.0347, 0.7357, 0.5859], ["O", 0.938, 0.8212, 0.7625], ["O", 0.3569, 0.7183, 0.8522], ["O", 0.8548, 0.3845, 0.9866], ["Zr", 0.6351, 0.6967, 0.8133], ["Zr", 0.6021, 0.0041, 0.823], ["Zr", 0.5915, 0.5469, 0.9049], ["O", 0.9349, 0.3484, 0.8087], ["O", 0.5578, 0.5484, 0.834], ["O", 0.6331, 0.3677, 0.8921], ["O", 0.2385, 0.2739, 0.9496], ["N", 0.5111, 0.9401, 0.5221], ["O", 0.0287, 0.9993, 0.9091], ["Zr", 0.1931, 0.6789, 0.6963], ["O", 0.6623, 0.3616, 0.7154], ["Zr", 0.1355, 0.3738, 0.6293], ["O", 0.4492, 0.4278, 0.7649], ["Zr", 0.4141, 0.8468, 0.9005], ["O", 0.8921, 0.8793, 0.9929], ["Zr", 0.6694, 0.3567, 0.6449], ["Zr", 0.4653, 0.7714, 0.5312], ["Zr", 0.9322, 0.7344, 0.5274], ["O", 0.8251, 0.2653, 0.6733], ["O", 0.3349, 0.7483, 0.5808], ["O", 0.2098, 0.507, 0.947], ["O", 0.0983, 0.1113, 0.4949], ["Zr", 0.8385, 0.9728, 0.7619], ["O", 0.9877, 0.0019, 0.8126], ["O", 0.2247, 0.4947, 0.8347], ["O", 0.2986, 0.4603, 0.596], ["Zr", 0.0685, 0.483, 0.7932], ["O", 0.2262, 0.0187, 0.9517], ["O", 0.0016, 0.4835, 0.6099], ["O", 0.2545, 0.7776, 0.9206], ["Zr", 0.8584, 0.0049, 0.8863], ["O", 0.6344, 0.1122, 0.7696], ["O", 0.2442, 0.9257, 0.8256], ["N", 0.7564, 0.4702, 0.6034], ["O", 0.035, 0.891, 0.5163], ["Zr", 0.2211, 0.229, 0.7231], ["O", 0.2896, 0.8045, 0.5033]]}, "definitions": "The barrier for holes is the channel's valence edge less the insulator's, and that for electrons is the insulator's conduction edge less the channel's. By our own rule, the glass's valence edge passes over one filled level for every 20 anions, which in oxides usually puts it 0.2 to 0.7 eV under the highest, and with nitrogen can put it further. Its conduction edge passes over up to as many empty levels that are spread over fewer than ten atoms.", "run_times": ["r²SCAN and HSE06 on the channel's crystal in our DFT code (8 atoms): 227 s on 16 vCPUs (AMD EPYC).", "melt, quench and vibrations of the glass with PET-MAD, 6 runs (99 atoms): 1,173 to 2,043 s each on 4 vCPUs (AMD EPYC, Intel Xeon).", "r²SCAN relaxation of the glass in our DFT code, 6 runs (99 atoms): 108 to 392 s each on 16 vCPUs (AMD EPYC).", "levels of the glass in our DFT code, once with HSE06 and twice with dielectric-dependent PBE0, 6 runs (99 atoms): 217 to 528 s each on 16 vCPUs (AMD EPYC, Intel Xeon).", "melt and quench of the insulator on the channel with PET-MAD, 10 runs (225 atoms): 585 to 3,110 s each on 16 vCPUs (AMD EPYC, Intel Xeon).", "r²SCAN relaxation of the stack in our DFT code, 10 runs (225 atoms): 145 to 624 s each on 16 vCPUs (AMD EPYC, Intel Xeon)."]}